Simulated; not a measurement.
{"step": "AlH3(N(CH3)3)* → AlH2(N(CH3)3)* + H*", "covered_by": "tmm*, 2 in the cell, or 1.9 a nm²", "abbreviations": {"tmm": "trimethylenemethane, C4H6"}, "face": "RuAl(100)", "about": "Part of a network of reactions for the thermal atomic layer deposition of RuAl on itself. The slab was cut from the crystal at rev-vdW-DF2's lattice (a = 2.993 Å), and is 8.8 Å thick, with its lowest 57% of atoms held and Al outermost. In rev-vdW-DF2 it had the lowest surface energy of 8 endings of 5 low-index faces that aren't polar, each in its smallest cell, at chemical potentials midway between those of the film's equilibria with its two neighbouring solids. In rev-vdW-DF2's tests of this slab with Cl, CO and an adatom, a finer k-mesh than the energies' moved an energy of adsorption by up to 0.02 eV (0.9%), a wider cell (where the site was the same) by 0.02 eV (0.9%), and more held layers by 0.02 eV (1.2%), where the percentages are of those energies' mean size.", "method": "Plane-wave PAW DFT in our DFT code. rev-vdW-DF2 made the structures and vibrations, from starts that learned potentials proposed, and r²SCAN+rVV10, optB88-vdW and RPBE are single points on those structures. optB88-vdW is close kin to rev-vdW-DF2, so their agreement shows little. RPBE has no dispersion, so it binds large fragments too weakly, to the slab and to each other. A star marks what is adsorbed. Energies are electronic, with no zero-point energy unless they say so. PET-MAD ran with D3 dispersion. The slab is Al48Ru36, with its lowest 48 atoms held, in a cell of 1.07 nm² by 27.5 Å, with a dipole correction. Its k-mesh is 2×2 shifted for structures and 3×3 for energies, which are extrapolated from a Gaussian smearing of 0.2 eV. Each energy had a search for lower electronic states. rev-vdW-DF2's also tested for a magnet, and the other methods have spin only where it found one. In a bond or a structure the slab's atoms are marked (s) and the layer's (l), and z is from the slab's highest atom under the layer alone. Atoms count as bonded within 1.22 times the sum of their covalent radii plus 0.1 Å, and hollows of different stacking aren't told apart. Wavenumbers are with the slab held still, so by the reduced mass the stretch of a bond to one of its atoms is too low, by up to about half where that atom is much the lighter. The layer is held still too, so the stretch of a heavy atom's bond to one of its light atoms can be several times too low. The layer's copies are spectators, and whatever the equation names is added to them. Every structure has that same count, which stay whole on the slab but are arranged anew, and its energy is taken against the layer alone, as its own search arranged it, which needn't be the lowest way. What is added can squeeze the spectators into the rest of a small cell, which can cost more than on a wide face at this coverage. Only a metal atom that is added, bare or in a complex, may bond to spectators, and not if one of its ligands is their like. Any other bond to one counts as another species, and so as another step. Whether such a layer would form, or last at a process's temperature, isn't tested here. Each reactant and product is at its lowest found, in a cell of its own with the whole layer. But AlH3(N(CH3)3)* was sought by landing the free molecule, so a lower form may lie behind a barrier. A path may pass through such a form, and the values still count from the given one.", "the_layer_alone_in_rev-vdW-DF2": {"copies_by_their_bonds": {"C to 1 Al (×3)": 2}}, "search": "The learned potential PET-MAD began 18 scans and 40 guesses with the bonds half made, tried tops in 64 further arrangements of the spectators, and refined the lowest. DFT tried 3 of its lowest paths, and a lower one may exist. Moves between sites, of the spectators too, are taken to be faster than the step.", "known_errors": ["Against 15 barriers of small molecules on Ru, Rh, Ir and NiAl, derived from measurements (three are those of functionals that match molecular beams, one of them RPBE), the mean absolute error was 0.41 eV (46% of the mean size) in rev-vdW-DF2, 0.50 (55%) in r²SCAN+rVV10, 0.35 (39%) in optB88-vdW and 0.16 (18%) in RPBE. On average rev-vdW-DF2 put the 7 from the gas 0.56 eV (77%) too low, the 5 splittings on the surface 0.29 eV (31%) too low and the 3 recombinations 0.28 eV (22%) too high. In rev-vdW-DF2, 29 differences between them of over 0.2 eV (0.87 on average) were 58% off, and 86% had the right sign. So rev-vdW-DF2 missed our pass mark (0.2 eV and 25%, with differences under 50% off and 85% right in sign). RPBE met it. Trends between faces are barely tested. No measured case had a halogen, a precursor or a large ligand, or was on Mo or a silicide.", "In all 26 whole reactions that were checked against tabulated enthalpies (of metal halides, carbonyls and RuO₄), all four methods put the way from the gaseous precursor to the film too far uphill, by a mean 1.6 to 1.9 eV a molecule (47% to 57% of the mean size). Their spread doesn't show this error, and how it's shared among the steps is unknown.", "That check is of clean faces. Among spectators only two values were checked, water's binding among O on Ru and CO's barrier to burning among O on Rh (with 0.44 of a layer, against the measured 0.5), and the mean absolute error was 0.18 eV (20% of the mean size) in rev-vdW-DF2, 0.33 (37%) in r²SCAN+rVV10, 0.18 (21%) in optB88-vdW and 0.27 (30%) in RPBE. These are too few for a pass.", "A lower arrangement may exist. A fragment that is no step's reactant has seldom had such a start.", "Of 161 random states and tops on covered faces, a search twice as long from another seed found one lower by over 0.1 eV for 29 (18%), by 1.12 eV at most, and only a higher one for 25. It found one for 1 of the 2 that had none.", "In 14 random cases with no spin in the narrower cells, VASP's r²SCAN+rVV10 gave the saddles' heights over their two ends within 0.008 eV of this program's on average (1.0% of their mean size), and 0.04 eV at worst."], "outcome": "The top is a saddle that was converged on DFT's forces, with a negative curvature along its mode. DFT relaxations from its two sides gave the structures before and after it. Those could stop at 0.05 eV/Å, so either may be a shelf and no true minimum.", "top_above_the_reactants_eV": {"covered": {"rev-vdW-DF2": 0.96, "r²SCAN+rVV10": 1.02, "optB88-vdW": 0.95, "RPBE": 1.09, "range": "0.14 eV, 14% of their mean size (0.07 eV without RPBE)"}, "clean": {"rev-vdW-DF2": 0.88, "r²SCAN+rVV10": 1.01, "optB88-vdW": 0.86, "RPBE": 0.84}}, "top_above_the_free_molecule_eV": {"covered": {"rev-vdW-DF2": -1.18, "r²SCAN+rVV10": -1.33, "optB88-vdW": -1.21, "RPBE": 0.04, "range": "1.37 eV, 146% of their mean size (0.15 eV without RPBE)", "signs": "differ, but only by RPBE's"}, "clean": {"rev-vdW-DF2": -1.23, "r²SCAN+rVV10": -1.32, "optB88-vdW": -1.21, "RPBE": -0.44}}, "rise_of_the_top_from_the_clean_face_eV": {"rev-vdW-DF2": 0.04, "r²SCAN+rVV10": -0.01, "optB88-vdW": 0.0, "RPBE": 0.47, "range": "0.48 eV, 369% of their mean size (0.05 eV without RPBE)", "signs": "too near zero to tell"}, "entrance": "PET-MAD pressed the molecule through the layer onto the slab and lifted it off in several ways, and DFT relaxed only the highest point of the lowest one or two, with the height of its centre held and springs that keep its bonds from stretching far, which can raise it. A point whose layer then moved by over 0.8 Å is passed over, so the easiest way in may be lower. It lay 3.2 Å from the slab, and at -0.40 eV against the free molecule in rev-vdW-DF2. So no clear barrier over the gas was seen, but the potential may hide one further in.", "rates": {"about": "By transition-state theory, at kT/h over the highest in free energy of the top and the two sides, with no tunnelling, diffusion or count of equivalent paths. Where two fragments meet, a constant is per site, and is to be multiplied by both coverages. The adsorbate's atoms vibrate harmonically on a rigid slab, with imaginary modes and those under 50 cm⁻¹ raised to that, which understates the entropy of what is loosely bound. They leave out the layer's own vibrations and the entropy of its arrangements. The products apart have no energy here, so no rise to them is counted.", "°C": [200, 300, 400], "forward": {"rev-vdW-DF2_zero_point_change_to_the_top_eV": -0.08, "rev-vdW-DF2_prefactor_over_the_top_at_300_°C_per_s": "6.6e+12", "log10_rate_constant_per_s": {"rev-vdW-DF2": [3.4, 5.1, 6.3], "r²SCAN+rVV10": [2.7, 4.5, 5.8], "optB88-vdW": [3.5, 5.2, 6.4], "RPBE": [2.0, 3.9, 5.3], "range": [1.5, 1.3, 1.1], "range_without_RPBE": [0.8, 0.7, 0.6]}}, "from_the_gas": {"about": "Of an ideal gas that is trapped at every collision, and then either leaves or takes this step, on 15 sites a nm². It assumes a free way to where the path begins, which may be a ready hole in the layer, so the real chance may be orders of magnitude lower.", "collisions_per_site_and_s_at_10_Pa": [8600.0, 7800.0, 7200.0], "log10_chance_per_collision_if_the_way_in_is_free": {"rev-vdW-DF2": [0.0, 0.0, 0.0], "r²SCAN+rVV10": [0.0, 0.0, 0.0], "optB88-vdW": [0.0, 0.0, 0.0], "RPBE": [-5.9, -5.7, -5.5], "range": [5.9, 5.7, 5.5], "range_without_RPBE": [0.0, 0.0, 0.0]}}}, "in_rev-vdW-DF2": {"apart": {"AlH3(N(CH3)3)*": "Al to 4 Al and 1 Ru; H to 1 Al (×3)", "H*": "H to 1 Al"}, "along_the_path": {"before": {"eV_against_the_top_on_the_structures_mesh": -0.88, "parting_Al1–H15_Å": 1.81, "bonded": "Al to 4 Al and 1 Ru; H to 1 Al (×3)"}, "top": {"eV_against_the_top_on_the_structures_mesh": 0.0, "parting_Al1–H15_Å": 3.84, "bonded": "Al to 4 Al and 1 Ru; H to 1 Al (×3)"}, "after": {"eV_against_the_top_on_the_structures_mesh": -0.13, "parting_Al1–H15_Å": 4.57, "bonded": "Al to 4 Al and 1 Ru; H to 1 Al (×3)"}}, "at_the_top": {"bonds_to_the_slab_Å": {"Al1–Ru(s)": [2.49], "Al1–Al(s)": [2.56, 2.58, 2.96, 2.98], "H15–Al(s)": [1.76], "H16–Al(s)": [1.84], "H17–Al(s)": [1.87]}, "own_bonds_Å": {"Al1–N6": 2.07, "C2–N6": 1.49, "N6–C7": 1.49, "N6–C11": 1.49, "Al1–H16": 1.73, "Al1–H17": 1.72}, "bader_charge_e": -0.55, "bader_charges_e": {"Al1": 1.9, "C2": 0.26, "N6": -1.14, "C7": 0.28, "C11": 0.29}, "work_function_eV": {"the_layer_alone": 3.76, "with_it": 2.74}, "wavenumbers_cm-1": "227i 60 67 97 136 167 178 245 265 291 299 306 370 418 419 501 576 672 677 798 975 978 1008 1038 1077 1083 1145 1213 1221 1225 1235 1345 1379 1388 1394 1420 1428 1429 1433 1447 1452 1459 2913 2924 2931 2993 2997 3017 3026 3042 3049", "to_the_nearest_spectators_Å": ["H10–H(l) 2.13", "H15–H(l) 2.30"], "structure_Å": "Al1 0.00 0.00 1.33; C2 0.55 2.17 3.26; H3 1.32 2.52 2.55; H4 -0.42 2.59 2.96; H5 0.81 2.51 4.28; N6 0.50 0.68 3.22; C7 1.83 0.13 3.59; H8 2.14 0.53 4.57; H9 1.77 -0.96 3.62; H10 2.57 0.43 2.83; C11 -0.52 0.20 4.19; H12 -0.23 0.50 5.21; H13 -0.59 -0.89 4.13; H14 -1.50 0.63 3.94; H15 -1.74 3.43 1.25; H16 -1.69 -0.17 1.64; H17 0.48 -1.62 1.66; Ru(s) 0.18 0.29 -1.15; Al(s) -0.35 2.54 -0.21; Al(s) 2.41 0.69 -0.25; Al(s) -2.08 -0.19 -0.15; Al(s) 0.68 -1.99 -0.16; Al(s) -2.59 3.94 -0.21; H(l) 3.72 2.16 2.36; H(l) -1.26 5.44 2.26"}}, "run_times": ["a search for a fragment's layers with the learned potential PET-MAD (144 atoms): 2,945 s on 16 vCPUs (AMD EPYC).", "anneals by molecular dynamics, and relaxations with a learned potential, and not DFT (104 atoms): 141 s on one shared H100.", "relaxations with a learned potential, and not DFT (104 atoms): 1 s on one shared H100.", "rev-vdW-DF2 relaxation of a slab in our DFT code, 5 runs (104 atoms): 65 to 89 s each on 16 vCPUs (AMD EPYC).", "rev-vdW-DF2 single point on a slab in our DFT code, with a search for lower electronic states, 3 runs (104 to 121 atoms): 30 to 519 s each on 16 vCPUs (AMD EPYC, Intel Xeon).", "a search for a fragment's poses with the learned potential PET-MAD (101 atoms): 1,274 s on 16 vCPUs (AMD EPYC).", "a search for a step's saddles with the learned potential PET-MAD, 2 runs (101 to 121 atoms): 1,326 to 2,061 s each on 16 vCPUs (AMD EPYC, Intel Xeon).", "a search for a fragment's poses among spectators with the learned potential PET-MAD (121 atoms): 975 s on 16 vCPUs (AMD EPYC).", "rev-vdW-DF2 search for a saddle and its ends in our DFT code, with the learned potential PET-MAD choosing the steps (121 atoms): 2,345 s on 16 vCPUs (Intel Xeon).", "r²SCAN+rVV10 single point on a slab in our DFT code, with a search for lower electronic states, 2 runs (104 to 121 atoms): 132 to 449 s each on 16 vCPUs (AMD EPYC, Intel Xeon).", "optB88-vdW single point on a slab in our DFT code, with a search for lower electronic states, 2 runs (104 to 121 atoms): 55 to 57 s each on 16 vCPUs (AMD EPYC).", "RPBE single point on a slab in our DFT code, with a search for lower electronic states, 2 runs (104 to 121 atoms): 49 to 67 s each on 16 vCPUs (AMD EPYC, Intel Xeon).", "rev-vdW-DF2 force constants of an adsorbate by finite differences in our DFT code, 3 runs (121 atoms): 773 to 1,007 s each on 16 vCPUs (AMD EPYC, Intel Xeon)."]}